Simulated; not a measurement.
{"formula": "LaFeSn2", "space_group": "P-1", "property": "plasma frequency and Fermi velocity", "method": {"name": "r²SCAN", "program": "The DFT code and BoltzTraP2 26.3.1", "known_error": "In our tests on 28 metals, its plasma frequencies missed the measured ones by 13% in the median and were mostly too high, most of all in the magnets Fe and FeSn, at 1.7 and 2.6 times the measured."}, "notes": ["BoltzTraP2 interpolated the bands from 2146 irreducible k-points. The sums over the Fermi surface are at 300 K, without spin–orbit coupling. The plasma frequency is Drude's, unscreened. All electrons are taken to have one mean free path λ, which isn't calculated. Correlations that make electrons heavier are left out.", "These are the figures of the magnetic order that is given, and can change much with that order.", "The remaining notes are on the crystal's structure and ground state.", "r²SCAN puts the magnetic metals Cr, Fe and Co too low in energy beside many of their compounds, so one that has been made can seem unstable, most of all where that element is among its competing phases.", "r²SCAN can give a metal moments that are too large, or that the real one lacks, and can choose the wrong order."], "values": {"plasma_frequency_eV": 2.02, "rms_fermi_velocity_1e5_m_per_s": 3.26, "resistivity_times_mean_free_path_1e-16_ohm_m2": 42.5, "lowest_plasma_frequency_eV": 1.66, "highest_plasma_frequency_eV": 2.52, "resistivity_times_mean_free_path_along_best_axis_1e-16_ohm_m2": 28.3, "resistivity_times_mean_free_path_along_worst_axis_1e-16_ohm_m2": 58.9}, "structure": {"cell": {"a": 4.625, "b": 4.692, "c": 9.514, "alpha": 104.22, "beta": 90, "gamma": 90.5}, "sites": [["La", "2i", 0.2484, 0.3571, 0.2819], ["Fe", "2i", 0.2283, 0.1364, 0.8652], ["Sn", "2i", 0.249, 0.0856, 0.5928], ["Sn", "2i", 0.2614, 0.7241, 0.0018]], "relaxed_in": "r²SCAN", "starting_structure": "a guess, made by putting other elements into a structure that a learned potential had relaxed, and scaling its cell"}, "ground_state": {"method": "r²SCAN", "program": "dft", "energy_above_hull_meV_per_atom": 134, "magnetic_order": "antiferromagnetic"}, "notes_on_the_results": {"notes": ["The plasma frequency is 2.52 eV at 8° from a, 1.75 at 28° from [011] and 1.66 at 13° from [01−1], with a root mean square of 2.02. On their own k-mesh, these sums have 0.37 states per eV and atom at the Fermi level.", "The resistivity times λ is 28.3 × 10⁻¹⁶ Ω m² at 9° from a, 54.8 at 10° from the normal to the ab plane and 58.9 at 6° from b, with a harmonic mean of 42.5.", "The remaining notes are on the crystal's structure and ground state.", "The crystal's relaxation began in space group P2_1/m with 8 atoms in the primitive cell, and didn't keep that symmetry."]}, "run_times": {"this_property": ["r²SCAN single point with band energies, 11 runs (16 atoms, 240 k-points, spin-polarised): from 92 s (bands at 272 k-points) to 8.3 min (bands at 320 k-points) on 16 vCPUs, summing to 51 min.", "BoltzTraP2, band interpolation and Boltzmann transport, 4 runs (16 atoms): from 4 s (12 bands, 99 irreducible k-points) to 28 s (16 bands, 2,146 irreducible k-points) on 4 vCPUs (AMD EPYC), summing to 42 s.", "Together these used 14 vCPU-hours."]}}